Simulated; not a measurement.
{"formula": "GaAs", "space_group": "F-43m", "property": "the optical frequencies, with the atoms that move in each", "method": {"name": "lattice dynamics at Γ, starting from the crystal as relaxed in BEEF-vdW", "program": "VASP 6.6.1", "run_in": "BEEF-vdW", "as_run": ["VASP calculated the vibrations at Γ from displacements in BEEF-vdW, for the relaxed crystal."], "in_general": "The harmonic frequencies at the zone centre of the primitive cell are calculated in the ground state's own method and magnetic order, for a metal or an insulator. They leave out the longitudinal shift, anharmonicity and the rest of the zone, so they can't show that a crystal is stable. Against 15 or more crystals' measurements, r²SCAN's and HSE06's highest frequency was typically 2 or 3% off, more if soft. Our DFT code gives the force constants, or VASP the forces on displaced atoms, from which our own scripts take them. The scripts impose the crystal's symmetry and the acoustic sum rule, and find the modes."}, "notes": ["VASP calculated the vibrations at Γ from displacements in BEEF-vdW, for the relaxed crystal."], "values": {"lowest_optical_vibration_at_Γ_in_cm⁻¹": 246, "highest_vibration_at_Γ_without_the_longitudinal_shift_in_cm⁻¹": 246}, "structure": {"cell": {"a": 5.787}, "sites": [["Ga", "4a", 0, 0, 0], ["As", "4c", 0.25, 0.25, 0.25]], "relaxed_in": "BEEF-vdW", "starting_structure": "a measured one from the Crystallography Open Database"}, "notes_on_the_results": {"notes": ["Optical vibrations at Γ in cm⁻¹: 246 (×3). Its kinetic energy is 52% Ga and 48% As.", "Each element's frequency in cm⁻¹, if one of its atoms moved in every primitive cell, all in step, with the other atoms held, as a root mean square over sites and directions: Ga 177 and As 171. The root mean square of all the frequencies at Γ, with the three acoustic ones as zero, is 174 cm⁻¹."]}, "run_times": {"this_calculation": ["VASP, BEEF-vdW forces in one displaced cell for Γ phonons, 4 runs (2 atoms, 16×16×16 k-mesh): 2.8 to 3.1 min each on 16 vCPUs, summing to 12 min."]}}